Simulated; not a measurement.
{"formula": "YRh", "space_group": "Cmcm", "property": "plasma frequency and Fermi velocity", "method": {"name": "r²SCAN", "program": "The DFT code and BoltzTraP2 26.3.1", "known_error": "In our tests on 28 metals, its plasma frequencies missed the measured ones by 13% in the median and were mostly too high, most of all in the magnets Fe and FeSn, at 1.7 and 2.6 times the measured."}, "notes": ["BoltzTraP2 interpolated the bands from 7553 irreducible k-points. The sums over the Fermi surface are at 300 K, without spin–orbit coupling. The plasma frequency is Drude's, unscreened. All electrons are taken to have one mean free path λ, which isn't calculated. Correlations that make electrons heavier are left out."], "structure": {"cell": {"a": 3.81, "b": 10.61, "c": 4.166}, "sites": [["Y", "4c", 0, 0.1424, 0.25], ["Rh", "4c", 0, 0.416, 0.25]], "relaxed_in": "r²SCAN", "starting_structure": "a calculated one from the Alexandria database"}, "values": {"plasma_frequency_eV": 2.18, "rms_fermi_velocity_1e5_m_per_s": 4.69, "resistivity_times_mean_free_path_1e-16_ohm_m2": 52.1, "lowest_plasma_frequency_eV": 1.74, "highest_plasma_frequency_eV": 2.66, "resistivity_times_mean_free_path_along_best_axis_1e-16_ohm_m2": 35.4, "resistivity_times_mean_free_path_along_worst_axis_1e-16_ohm_m2": 81.0}, "ground_state": {"method": "r²SCAN", "program": "dft", "energy_above_hull_meV_per_atom": 66, "magnetic_order": "none"}, "notes_on_the_results": {"notes": ["The plasma frequency is 2.66 eV along c, 2.03 along a and 1.74 along b, with a root mean square of 2.18. On their own k-mesh, these sums have 0.17 states per eV and atom at the Fermi level.", "The resistivity times λ is 35.4 × 10⁻¹⁶ Ω m² along c, 59.0 along a and 81.0 along b, with a harmonic mean of 52.1.", "The remaining notes are on the crystal's structure and ground state.", "The crystal lies 66 meV per atom above another structure of this formula, a measured one (COD 2310893) in space group Pm-3m."]}, "run_times": {"this_property": ["r²SCAN single point with band energies, 6 runs (4 atoms, 540 k-points): from 10 s (bands at 156 k-points) to 19 s (bands at 320 k-points) on 4 vCPUs (AMD EPYC), summing to 79 s.", "r²SCAN single point with band energies, 7 runs (4 atoms, 540 k-points): from 7 s (bands at 1,026 k-points) to 10 s (bands at 1,888 k-points) on 16 vCPUs, summing to 63 s.", "BoltzTraP2, band interpolation and Boltzmann transport, 4 runs (4 atoms, 4 bands): from 4 s (156 irreducible k-points) to 42 s (2,800 irreducible k-points) on 4 vCPUs (Intel Xeon), summing to 59 s.", "BoltzTraP2, band interpolation and Boltzmann transport (4 atoms, 4 bands, 7,553 irreducible k-points): 3.0 min on 32 vCPUs (Intel Xeon).", "Together these used 2.0 vCPU-hours."]}}